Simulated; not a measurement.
{"formula": "K3NpMo2O10", "space_group": "P-1", "property": "electric field gradients and quadrupole couplings", "method": {"name": "r²SCAN+U (U = 1 eV on Np and 2.7 eV on Mo)", "program": "dft", "known_error": "In our tests on 74 crystals, none a known magnet or with a U, 83 quadrupole couplings lay typically 10% from the measured ones, but small ones can be far off, and in four salts with nearly degenerate d orbitals Fe's Mössbauer splittings were mostly 1.6 to 3 times too large."}, "notes": ["The gradients are for atoms at rest. Vzz is the tensor's principal value of largest size. A coupling is the size of eQVzz/h, for the isotope's tabulated quadrupole moment Q (Stone, IAEA, INDC(NDS)-0833, 2021). A site's number counts its element's sites in the structure's order.", "Spin–orbit coupling is left out, which can move the gradients at and beside Np. In our tests it moved some heavy elements' by next to nothing, and Bi's in Bi₂Se₃ by over half.", "The gradients are those of the magnetic state, whose order, uneven filling of the orbitals or slight distortion can give a site a gradient or an asymmetry that the structure's symmetry forbids. Where it makes a site's atoms differ, the largest is given. An NQR line leaves out the hyperfine field of that order, which would split it.", "The remaining notes are on the crystal's structure and ground state.", "The ground state's moments on neptunium are the spins alone, without the orbital moments that spin–orbit coupling brings. The real moments on neptunium, and their order, may be quite different, or they may vanish.", "With spin–orbit coupling a gap in r²SCAN+U is usually too narrow, so it needn't be nearer the real one than the gap without.", "r²SCAN+U can choose the wrong magnetic order, or give one to a crystal that really has none."], "caution": "Some of these results are doubtful; see the notes after them.", "structure": {"cell": {"a": 7.388, "b": 7.91, "c": 10.314, "alpha": 91.33, "beta": 94.62, "gamma": 109.39}, "sites": [["K", "2i", 0.2124, 0.341, 0.2315], ["K", "2i", 0.2679, 0.6224, 0.5956], ["K", "2i", 0.2791, 0.117, 0.9305], ["Np", "2i", 0.1414, 0.7968, 0.2615], ["Mo", "2i", 0.251, 0.6112, 0.9383], ["Mo", "2i", 0.3029, 0.1279, 0.5738], ["O", "2i", 0.0869, 0.3834, 0.9233], ["O", "2i", 0.0987, 0.5865, 0.3465], ["O", "2i", 0.1744, 0.1935, 0.6938], ["O", "2i", 0.1649, 0.7571, 0.8461], ["O", "2i", 0.1657, 0.9216, 0.4892], ["O", "2i", 0.1711, 1.0006, 0.1713], ["O", "2i", 0.3191, 0.694, 0.1043], ["O", "2i", 0.367, 0.2985, 0.4643], ["O", "2i", 0.4623, 0.6153, 0.8724], ["O", "2i", 0.4853, 0.8968, 0.3484]], "relaxed_in": "r²SCAN+U (U = 1 eV on Np and 2.7 eV on Mo)", "starting_structure": "a calculated one from the Materials Project"}, "values": {"sites": {"K1": {"Vzz_1e21_V_per_m2": -2.04, "asymmetry": 0.74, "Vzz_axis": "at 38° to its shortest bond (to O)", "isotope": "39K", "quadrupole_coupling_size_MHz": 2.97, "highest_NQR_line_MHz": 1.61}, "K2": {"Vzz_1e21_V_per_m2": 1.69, "asymmetry": 0.83, "Vzz_axis": "at 89° to its shortest bond (to O)", "isotope": "39K", "quadrupole_coupling_size_MHz": 2.47, "highest_NQR_line_MHz": 1.37}, "K3": {"Vzz_1e21_V_per_m2": 1.72, "asymmetry": 0.85, "Vzz_axis": "at 75° to its shortest bond (to O)", "isotope": "39K", "quadrupole_coupling_size_MHz": 2.51, "highest_NQR_line_MHz": 1.4}, "Np": {"Vzz_1e21_V_per_m2": null}, "Mo1": {"Vzz_1e21_V_per_m2": 5.79, "asymmetry": 0.5, "isotope": "95Mo", "quadrupole_coupling_size_MHz": 3.08, "highest_NQR_line_MHz": 0.884}, "Mo2": {"Vzz_1e21_V_per_m2": -3.19, "asymmetry": 0.09, "isotope": "95Mo", "quadrupole_coupling_size_MHz": 1.69, "highest_NQR_line_MHz": 0.508}, "O1": {"Vzz_1e21_V_per_m2": 2.31, "asymmetry": 0.65, "isotope": "17O", "quadrupole_coupling_size_MHz": 1.43, "highest_NQR_line_MHz": 0.4}, "O2": {"Vzz_1e21_V_per_m2": 2.48, "asymmetry": 0.26, "isotope": "17O", "quadrupole_coupling_size_MHz": 1.53, "highest_NQR_line_MHz": 0.454}, "O3": {"Vzz_1e21_V_per_m2": 2.99, "asymmetry": 0.18, "isotope": "17O", "quadrupole_coupling_size_MHz": 1.85, "highest_NQR_line_MHz": 0.552}, "O4": {"Vzz_1e21_V_per_m2": -1.51, "asymmetry": 0.91, "isotope": "17O", "quadrupole_coupling_size_MHz": 0.937, "highest_NQR_line_MHz": 0.252}, "O5": {"Vzz_1e21_V_per_m2": 2.24, "asymmetry": 0.55, "isotope": "17O", "quadrupole_coupling_size_MHz": 1.39, "highest_NQR_line_MHz": 0.395}, "O6": {"Vzz_1e21_V_per_m2": 2.47, "asymmetry": 0.14, "isotope": "17O", "quadrupole_coupling_size_MHz": 1.53, "highest_NQR_line_MHz": 0.456}, "O7": {"Vzz_1e21_V_per_m2": 2.5, "asymmetry": 0.4, "isotope": "17O", "quadrupole_coupling_size_MHz": 1.55, "highest_NQR_line_MHz": 0.451}, "O8": {"Vzz_1e21_V_per_m2": 1.15, "asymmetry": 0.18, "isotope": "17O", "quadrupole_coupling_size_MHz": 0.715, "highest_NQR_line_MHz": 0.213}, "O9": {"Vzz_1e21_V_per_m2": -1.45, "asymmetry": 0.5, "isotope": "17O", "quadrupole_coupling_size_MHz": 0.899, "highest_NQR_line_MHz": 0.258}, "O10": {"Vzz_1e21_V_per_m2": 2.53, "asymmetry": 0.14, "isotope": "17O", "quadrupole_coupling_size_MHz": 1.57, "highest_NQR_line_MHz": 0.469}}}, "ground_state": {"method": "r²SCAN+U", "program": "dft", "energy_above_hull_meV_per_atom": 0, "magnetic_order": "antiferromagnetic", "kind_of_order_is_decided_in_this_method": false}, "notes_on_the_results": {"notes": ["In 10²¹ V/m², Vzz comes out as +49.1 (asymmetry 0.25) at Np. That isn't given as a value, since the f shell may be partly filled, and this calculation can't be relied on for which of its orbitals are filled.", "Where the asymmetry is near 1, Vzz's sign and axis say little.", "The remaining notes are on the crystal's structure and ground state.", "The magnetic order is undecided, since the lowest states are too close to rank with confidence.", "The gap depends on the order: in r²SCAN+U and on the same k-points, another state, with a net moment of 2.0 μB per formula unit, has a gap that is 0.05 eV narrower.", "The electrons with a U may settle in several states, and this is the lowest that a search found in this cell."]}, "run_times": {"this_property": ["r²SCAN+U single point with electric field gradients (32 atoms, 75 k-points, spin-polarised): 2.8 min on 16 vCPUs (AMD EPYC)."]}}